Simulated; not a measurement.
{"material": "amorphous Mg₀.₈Si₀.₂O₁.₂ on Si", "family": "amorphous insulators on silicon, germanium and other cubic channels", "design": {"channel": "Si", "host": "Mg", "guest": "Si", "share": 0.2, "nitrogen": 0}, "what": "one periodic stack of amorphous Mg₀.₈Si₀.₂O₁.₂ and Si(001), with two interfaces", "formula": "Mg52O94Si101", "method": "A stack is periodic, with two abrupt interfaces on Si(001), and has no native oxide, interlayer, hydrogen or fixed charge. The insulator has just enough extra anions to take the electrons of the faces' cut bonds. The insulator was melted and quenched between the faces by the learned potential PET-MAD, with every mass set to 25 u, under restraints that keep the channel whole, its back bonds free of anions, the anions apart and the film unpolarised. Then r²SCAN relaxed it for up to about eight steps at one k-point, with the channel's inner planes held, and lined up the two sides by the potentials at their atoms. The insulator's edges are medians over 6 cells of the glass alone, which PET-MAD quenched and r²SCAN relaxed. They are from PBE0 with 1/ε∞ of exact exchange, in one snapshot of PET-MAD's zero-point and 300 K vibrations. The channel's edges are HSE06's at r²SCAN's lattice, with the valence edge raised as spin–orbit coupling raises r²SCAN's. The code is our DFT code, but for the channel's lattice and spin–orbit shift and the glass's ε∞, which are VASP's.", "check_against_measurements": {"summary": "This method failed its check, against internal photoemission from one group on 12 channels and photoemission from seven groups on silicon. Between channels, a change in the insulator's conduction edge over the channel's valence edge was 0.68 eV off (root mean square), where 0.5 was allowed and predicting no change gives 0.70. A change of insulator was 0.69 eV off for electrons, against 0.64, and 0.87 for holes, against 0.92. Without silica, both were about twice as far off as predicting no change. Against internal photoemission, the conduction edges of insulators other than silica lay 0.5 eV too low on silicon, on average, and 0.5 eV too high on germanium. Barriers for holes were 0.7 eV too high on average, and Al₂O₃'s and HfO₂'s on silicon 0.9 to 2.3 eV too high. Nine of the alloy channels weren't compared, SiGe among them. The channel's gap, which the barrier for electrons subtracts, is unchecked, as are the density, the permittivity and the bonds.", "properties": {}}, "caveats": ["The potential feels no long-range field, and it sets where the ions near the interface end up, and so the interface's dipole. Melting eight pairs again in r²SCAN moved their mean barriers by up to 0.7 eV, and the standard errors leave that out.", "A stack has a gap if r²SCAN gives it over 0.3 eV at its one k-point. The others are averaged in, and the mean is unsound if they are the majority.", "By our own rule, a cell is partly crystallised if its cations' strongest Bragg peak is over half a perfect crystal's. Glassy ones have 0.15 to 0.4 of it, and some lie between.", "The hybrid's gaps of these glasses can miss those of real films by about 2 eV either way. Silica's is 9.9 eV against a measured 8.9 (Afanas'ev and Stesmans, 2000)."], "against_photoemission": "This very pair wasn't compared. In the check's MgO on Si, the insulator's conduction edge over the channel's valence edge is 0.80 eV below one group's measured value, and the barrier for holes is 0.31 eV above what follows from that group's gap of the insulator. This design may miss by another amount.", "this_stack": {"electron_barrier_ev": 1.793, "hole_barrier_ev": 3.704, "r2scan_gap_at_one_k_point_ev": 1.006}, "mean_of_all_stacks": {"electron_barrier_ev": 1.519, "hole_barrier_ev": 3.977, "percent_with_a_gap": 100.0}, "partly_crystallised": false, "strongest_bragg_peak_of_the_cations": 0.201, "mean_atom_of_the_channel_faces": {"bonds_to_insulator_anions": 1.938, "bonds_to_insulator_cations": 0.125, "bonds_along_the_face": 0.0, "share_with_under_four_bonds": 0.062}, "largest_force_left_ev_angstrom": 0.109, "quench_ps": 14.4, "structure_from_learned_potential": {"lattice_angstrom": [[10.88, 0.0, 0.0], [0.0, 10.88, 0.0], [0.0, 0.0, 32.057]], "sites_fractional": [["Si", 0.0143, 0.02, 0.4255], ["Si", 0.2225, 0.2262, 0.4281], ["Si", 0.9925, 0.4778, 0.4195], ["Si", 0.286, 0.7699, 0.4294], ["Si", 0.4876, 0.9879, 0.4236], ["Si", 0.7771, 0.2799, 0.4259], ["Si", 0.5127, 0.5239, 0.4252], ["Si", 0.7199, 0.7336, 0.426], ["Si", 0.1279, 0.3653, 0.3797], ["Si", 0.3736, 0.1298, 0.3847], ["Si", 0.1281, 0.8719, 0.387], ["Si", 0.375, 0.6284, 0.3814], ["Si", 0.6259, 0.3794, 0.3849], ["Si", 0.8761, 0.13, 0.3829], ["Si", 0.6244, 0.8762, 0.3809], ["Si", 0.8735, 0.6281, 0.3848], ["Si", 0.9989, 0.2477, 0.3379], ["Si", 0.2498, 0.9996, 0.3416], ["Si", 0.0015, 0.7519, 0.342], ["Si", 0.2508, 0.4999, 0.34], ["Si", 0.5006, 0.2525, 0.3416], ["Si", 0.7519, 0.0023, 0.3403], ["Si", 0.5003, 0.7505, 0.3384], ["Si", 0.7503, 0.5022, 0.3405], ["Si", 0.125, 0.125, 0.297], ["Si", 0.375, 0.375, 0.297], ["Si", 0.125, 0.625, 0.297], ["Si", 0.375, 0.875, 0.297], ["Si", 0.625, 0.125, 0.297], ["Si", 0.875, 0.375, 0.297], ["Si", 0.625, 0.625, 0.297], ["Si", 0.875, 0.875, 0.297], ["Si", 0.0, 0.0, 0.2545], ["Si", 0.25, 0.25, 0.2545], ["Si", 0.0, 0.5, 0.2545], ["Si", 0.25, 0.75, 0.2545], ["Si", 0.5, 0.0, 0.2545], ["Si", 0.75, 0.25, 0.2545], ["Si", 0.5, 0.5, 0.2545], ["Si", 0.75, 0.75, 0.2545], ["Si", 0.125, 0.375, 0.2121], ["Si", 0.375, 0.125, 0.2121], ["Si", 0.125, 0.875, 0.2121], ["Si", 0.375, 0.625, 0.2121], ["Si", 0.625, 0.375, 0.2121], ["Si", 0.875, 0.125, 0.2121], ["Si", 0.625, 0.875, 0.2121], ["Si", 0.875, 0.625, 0.2121], ["Si", 0.0, 0.25, 0.1697], ["Si", 0.25, 0.0, 0.1697], ["Si", 0.0, 0.75, 0.1697], ["Si", 0.25, 0.5, 0.1697], ["Si", 0.5, 0.25, 0.1697], ["Si", 0.75, 0.0, 0.1697], ["Si", 0.5, 0.75, 0.1697], ["Si", 0.75, 0.5, 0.1697], ["Si", 0.125, 0.125, 0.1273], ["Si", 0.375, 0.375, 0.1273], ["Si", 0.125, 0.625, 0.1273], ["Si", 0.375, 0.875, 0.1273], ["Si", 0.625, 0.125, 0.1273], ["Si", 0.875, 0.375, 0.1273], ["Si", 0.625, 0.625, 0.1273], ["Si", 0.875, 0.875, 0.1273], ["Si", 0.9945, 0.0071, 0.0837], ["Si", 0.2476, 0.2514, 0.0832], ["Si", 0.0014, 0.4941, 0.0835], ["Si", 0.2475, 0.7555, 0.0853], ["Si", 0.4986, 0.9984, 0.0843], ["Si", 0.7424, 0.2584, 0.0868], ["Si", 0.4923, 0.5078, 0.0843], ["Si", 0.7429, 0.7565, 0.0838], ["Si", 0.1158, 0.3605, 0.037], ["Si", 0.3771, 0.126, 0.0421], ["Si", 0.1329, 0.8894, 0.0426], ["Si", 0.3648, 0.6299, 0.0409], ["Si", 0.6108, 0.3754, 0.0439], ["Si", 0.8571, 0.1345, 0.0437], ["Si", 0.614, 0.8733, 0.0379], ["Si", 0.8772, 0.6366, 0.0445], ["Si", 0.987, 0.2191, 0.9923], ["Si", 0.2747, 0.9931, 0.9953], ["Si", 0.0216, 0.748, 0.0045], ["Si", 0.2173, 0.5218, 0.0008], ["Si", 0.5093, 0.235, 0.998], ["Si", 0.7145, 0.0315, 0.0013], ["Si", 0.4677, 0.7671, 0.994], ["Si", 0.7745, 0.475, 0.0153], ["O", 0.153, 0.5784, 0.8621], ["O", 0.2268, 0.2392, 0.5701], ["O", 0.6144, 0.631, 0.4383], ["Mg", 0.3554, 0.3837, 0.5057], ["O", 0.0876, 0.3244, 0.7716], ["O", 0.9426, 0.6731, 0.8438], ["O", 0.5271, 0.7792, 0.6355], ["Mg", 0.567, 0.7043, 0.5791], ["O", 0.8383, 0.3184, 0.7881], ["Mg", 0.3743, 0.1815, 0.8624], ["O", 0.0615, 0.5635, 0.6815], ["O", 0.2554, 0.7709, 0.5764], ["O", 0.3114, 0.2135, 0.799], ["Si", 0.5938, 0.2168, 0.6504], ["Mg", 0.6651, 0.6699, 0.7325], ["Mg", 0.0995, 0.7865, 0.855], ["O", 0.1842, 0.4949, 0.6177], ["O", 0.9853, 0.9162, 0.8284], ["Mg", 0.7637, 0.5038, 0.7945], ["O", 0.985, 0.4762, 0.5311], ["O", 0.6187, 0.7004, 0.8767], ["Mg", 0.485, 0.3995, 0.8162], ["Si", 0.9493, 0.3742, 0.7583], ["Mg", 0.4317, 0.6549, 0.5034], ["Mg", 0.2913, 0.5957, 0.5792], ["Si", 0.4427, 0.7462, 0.678], ["O", 0.0089, 0.2626, 0.9439], ["Mg", 0.8532, 0.787, 0.8081], ["Mg", 0.8286, 0.9476, 0.7283], ["O", 0.2628, 0.9888, 0.643], ["O", 0.0826, 0.5201, 0.4573], ["Si", 0.9362, 0.9674, 0.953], ["O", 0.2594, 0.4961, 0.9537], ["O", 0.4525, 0.4941, 0.4705], ["Mg", 0.6347, 0.9013, 0.5031], ["O", 0.5052, 0.633, 0.7033], ["O", 0.9195, 0.0445, 0.6876], ["Mg", 0.3708, 0.3986, 0.9182], ["Mg", 0.5753, 0.9781, 0.7225], ["Mg", 0.8572, 0.2605, 0.5883], ["O", 0.5087, 0.307, 0.8727], ["O", 0.9032, 0.3296, 0.7115], ["Mg", 0.8494, 0.5414, 0.5739], ["Mg", 0.1259, 0.8439, 0.5403], ["O", 0.3563, 0.008, 0.8643], ["Si", 0.6362, 0.3883, 0.882], ["Si", 0.0395, 0.5255, 0.6328], ["O", 0.5147, 0.6988, 0.9514], ["Mg", 0.6076, 0.1637, 0.5039], ["Mg", 0.8696, 0.3454, 0.5062], ["O", 0.983, 0.6327, 0.6044], ["Si", 0.9475, 0.0354, 0.8558], ["O", 0.3728, 0.8798, 0.9777], ["Mg", 0.0914, 0.875, 0.7744], ["O", 0.1478, 0.0269, 0.7535], ["Mg", 0.9033, 0.4012, 0.9275], ["O", 0.3204, 0.4712, 0.8067], ["O", 0.2163, 0.5053, 0.529], ["O", 0.4611, 0.2665, 0.6313], ["Mg", 0.8743, 0.2721, 0.8461], ["O", 0.49, 0.2799, 0.5319], ["O", 0.7598, 0.3948, 0.555], ["Mg", 0.2428, 0.5462, 0.6773], ["Mg", 0.1808, 0.404, 0.8448], ["O", 0.7427, 0.6861, 0.5898], ["Si", 0.0021, 0.5585, 0.8676], ["O", 0.3826, 0.8852, 0.4339], ["Mg", 0.9879, 0.2158, 0.6736], ["O", 0.7894, 0.9849, 0.9598], ["Mg", 0.1348, 0.1536, 0.7937], ["Mg", 0.9205, 0.811, 0.492], ["Mg", 0.897, 0.7916, 0.5929], ["O", 0.466, 0.5579, 0.5603], ["O", 0.7918, 0.6257, 0.6854], ["Si", 0.0894, 0.5589, 0.5063], ["O", 0.0117, 0.0643, 0.9824], ["O", 0.97, 0.214, 0.5336], ["O", 0.3047, 0.7039, 0.6622], ["O", 0.4428, 0.2998, 0.961], ["O", 0.2506, 0.2918, 0.8861], ["O", 0.47, 0.7564, 0.8156], ["O", 0.6365, 0.3184, 0.6856], ["Mg", 0.1961, 0.8262, 0.6317], ["O", 0.2185, 0.7947, 0.8087], ["Mg", 0.7127, 0.7664, 0.6538], ["O", 0.9847, 0.4159, 0.8532], ["O", 0.7669, 0.3282, 0.8936], ["O", 0.8884, 0.3827, 0.4412], ["O", 0.4811, 0.0365, 0.7817], ["O", 0.1187, 0.1208, 0.4422], ["O", 0.9675, 0.8256, 0.9647], ["Mg", 0.1134, 0.3772, 0.5695], ["O", 0.2138, 0.0013, 0.541], ["O", 0.509, 0.8012, 0.5304], ["O", 0.7929, 0.9267, 0.6247], ["Mg", 0.7723, 0.451, 0.6934], ["O", 0.4781, 0.0243, 0.5852], ["O", 0.5203, 0.2808, 0.7691], ["O", 0.2544, 0.2697, 0.4752], ["O", 0.604, 0.4911, 0.9188], ["O", 0.9474, 0.8886, 0.5458], ["O", 0.7154, 0.0786, 0.752], ["O", 0.9824, 0.5601, 0.9176], ["O", 0.9623, 0.1195, 0.6152], ["Si", 0.4205, 0.1664, 0.7664], ["O", 0.6901, 0.8421, 0.7112], ["Mg", 0.3668, 0.9078, 0.8135], ["O", 0.332, 0.4215, 0.7069], ["O", 0.9304, 0.5215, 0.7618], ["Mg", 0.3176, 0.6439, 0.8322], ["Mg", 0.8931, 0.0483, 0.5241], ["Mg", 0.6635, 0.032, 0.593], ["Mg", 0.2223, 0.0557, 0.7], ["Mg", 0.4421, 0.9726, 0.6437], ["O", 0.6689, 0.4745, 0.7437], ["Si", 0.6132, 0.7517, 0.8285], ["Mg", 0.3697, 0.9077, 0.5534], ["O", 0.0221, 0.8822, 0.6327], ["Si", 0.5318, 0.6207, 0.9075], ["O", 0.1183, 0.6397, 0.9892], ["O", 0.6931, 0.8774, 0.8272], ["O", 0.162, 0.203, 0.6661], ["Mg", 0.3233, 0.2733, 0.6721], ["O", 0.9495, 0.9742, 0.4679], ["Mg", 0.3027, 0.9208, 0.9127], ["O", 0.191, 0.7918, 0.9058], ["O", 0.964, 0.3972, 0.62], ["O", 0.8559, 0.3927, 0.9858], ["Si", 0.9229, 0.992, 0.6405], ["Mg", 0.5121, 0.4488, 0.7159], ["O", 0.0461, 0.1496, 0.8493], ["O", 0.7018, 0.6749, 0.7952], ["O", 0.6465, 0.4539, 0.8367], ["O", 0.7382, 0.2454, 0.4731], ["O", 0.8167, 0.0969, 0.845], ["Mg", 0.9422, 0.6536, 0.7189], ["O", 0.6129, 0.1311, 0.9845], ["O", 0.4305, 0.8792, 0.7005], ["Mg", 0.1379, 0.1734, 0.9127], ["O", 0.3648, 0.1599, 0.7198], ["Mg", 0.6759, 0.0416, 0.8095], ["O", 0.2814, 0.7132, 0.4753], ["Mg", 0.404, 0.191, 0.5768], ["Mg", 0.582, 0.414, 0.5567], ["Mg", 0.2603, 0.3756, 0.7602], ["O", 0.4049, 0.5765, 0.8864], ["Mg", 0.6996, 0.2608, 0.7466], ["O", 0.2372, 0.0523, 0.9503], ["Mg", 0.1646, 0.6279, 0.925], ["O", 0.5507, 0.0291, 0.4672], ["O", 0.5731, 0.0784, 0.6684], ["Mg", 0.1597, 0.1069, 0.6092], ["O", 0.6982, 0.2045, 0.614], ["O", 0.0514, 0.7008, 0.5093], ["Mg", 0.1578, 0.1564, 0.517], ["O", 0.9364, 0.8087, 0.7516], ["O", 0.7134, 0.0401, 0.5343], ["O", 0.9712, 0.9976, 0.905], ["O", 0.7552, 0.7935, 0.4711]]}, "structure_after_r2scan": {"lattice_angstrom": [[10.88, 0.0, 0.0], [0.0, 10.88, 0.0], [0.0, 0.0, 32.057]], "sites_fractional": [["Si", 0.0168, 0.0188, 0.4238], ["Si", 0.2248, 0.2247, 0.4265], ["Si", 0.995, 0.475, 0.418], ["Si", 0.2895, 0.7681, 0.4287], ["Si", 0.4901, 0.9855, 0.4229], ["Si", 0.7803, 0.2778, 0.425], ["Si", 0.5171, 0.5219, 0.4233], ["Si", 0.7231, 0.7309, 0.4246], ["Si", 0.1298, 0.3637, 0.3785], ["Si", 0.3765, 0.1285, 0.3843], ["Si", 0.1305, 0.8697, 0.387], ["Si", 0.3764, 0.6265, 0.381], ["Si", 0.629, 0.3768, 0.3842], ["Si", 0.8769, 0.1277, 0.3823], ["Si", 0.6267, 0.8746, 0.3804], ["Si", 0.8763, 0.6267, 0.3843], ["Si", 0.9986, 0.2467, 0.3374], ["Si", 0.2505, 0.999, 0.3413], ["Si", 0.0027, 0.7521, 0.3415], ["Si", 0.2515, 0.5001, 0.3393], ["Si", 0.5012, 0.2521, 0.3409], ["Si", 0.7519, 0.0017, 0.3396], ["Si", 0.5006, 0.75, 0.3382], ["Si", 0.7514, 0.5018, 0.3401], ["Si", 0.125, 0.125, 0.297], ["Si", 0.375, 0.375, 0.297], ["Si", 0.125, 0.625, 0.297], ["Si", 0.375, 0.875, 0.297], ["Si", 0.625, 0.125, 0.297], ["Si", 0.875, 0.375, 0.297], ["Si", 0.625, 0.625, 0.297], ["Si", 0.875, 0.875, 0.297], ["Si", 0.0, 0.0, 0.2545], ["Si", 0.25, 0.25, 0.2545], ["Si", 0.0, 0.5, 0.2545], ["Si", 0.25, 0.75, 0.2545], ["Si", 0.5, 0.0, 0.2545], ["Si", 0.75, 0.25, 0.2545], ["Si", 0.5, 0.5, 0.2545], ["Si", 0.75, 0.75, 0.2545], ["Si", 0.125, 0.375, 0.2121], ["Si", 0.375, 0.125, 0.2121], ["Si", 0.125, 0.875, 0.2121], ["Si", 0.375, 0.625, 0.2121], ["Si", 0.625, 0.375, 0.2121], ["Si", 0.875, 0.125, 0.2121], ["Si", 0.625, 0.875, 0.2121], ["Si", 0.875, 0.625, 0.2121], ["Si", 0.0, 0.25, 0.1697], ["Si", 0.25, 0.0, 0.1697], ["Si", 0.0, 0.75, 0.1697], ["Si", 0.25, 0.5, 0.1697], ["Si", 0.5, 0.25, 0.1697], ["Si", 0.75, 0.0, 0.1697], ["Si", 0.5, 0.75, 0.1697], ["Si", 0.75, 0.5, 0.1697], ["Si", 0.125, 0.125, 0.1273], ["Si", 0.375, 0.375, 0.1273], ["Si", 0.125, 0.625, 0.1273], ["Si", 0.375, 0.875, 0.1273], ["Si", 0.625, 0.125, 0.1273], ["Si", 0.875, 0.375, 0.1273], ["Si", 0.625, 0.625, 0.1273], ["Si", 0.875, 0.875, 0.1273], ["Si", 0.9979, 0.0038, 0.0837], ["Si", 0.2503, 0.2487, 0.0832], ["Si", 0.0034, 0.4911, 0.0834], ["Si", 0.2503, 0.7528, 0.085], ["Si", 0.5008, 0.9954, 0.0842], ["Si", 0.7458, 0.2556, 0.0865], ["Si", 0.4948, 0.505, 0.0846], ["Si", 0.7458, 0.7536, 0.0841], ["Si", 0.1187, 0.3564, 0.0368], ["Si", 0.3784, 0.1216, 0.0419], ["Si", 0.1354, 0.8855, 0.0419], ["Si", 0.3683, 0.6257, 0.0407], ["Si", 0.6115, 0.3714, 0.0439], ["Si", 0.8614, 0.1302, 0.0436], ["Si", 0.6176, 0.8686, 0.0379], ["Si", 0.88, 0.6337, 0.0443], ["Si", 0.9963, 0.2076, 0.9926], ["Si", 0.2795, 0.986, 0.9949], ["Si", 0.0259, 0.7413, 0.0041], ["Si", 0.2219, 0.5168, 0.0009], ["Si", 0.5143, 0.2281, 0.9985], ["Si", 0.7195, 0.026, 0.0015], ["Si", 0.4731, 0.7603, 0.9938], ["Si", 0.7763, 0.4707, 0.0154], ["O", 0.167, 0.5682, 0.8618], ["O", 0.23, 0.2243, 0.5694], ["O", 0.6154, 0.6312, 0.4378], ["Mg", 0.3627, 0.3786, 0.5036], ["O", 0.0966, 0.3086, 0.7684], ["O", 0.9561, 0.6585, 0.8418], ["O", 0.5353, 0.7712, 0.6334], ["Mg", 0.5769, 0.6974, 0.5769], ["O", 0.8481, 0.3073, 0.7871], ["Mg", 0.3879, 0.1706, 0.8632], ["O", 0.0709, 0.5538, 0.6789], ["O", 0.267, 0.7645, 0.5734], ["O", 0.3231, 0.2023, 0.7988], ["Si", 0.6007, 0.208, 0.6481], ["Mg", 0.6751, 0.66, 0.7308], ["Mg", 0.1105, 0.7747, 0.8546], ["O", 0.195, 0.4855, 0.6154], ["O", 0.9955, 0.9038, 0.8278], ["Mg", 0.7726, 0.4917, 0.7929], ["O", 0.989, 0.4698, 0.5285], ["O", 0.6291, 0.6931, 0.8764], ["Mg", 0.4968, 0.3889, 0.8155], ["Si", 0.9584, 0.3613, 0.7568], ["Mg", 0.4426, 0.6498, 0.5008], ["Mg", 0.2985, 0.588, 0.5761], ["Si", 0.451, 0.7387, 0.6759], ["O", 0.0175, 0.2536, 0.9445], ["Mg", 0.8651, 0.7733, 0.8072], ["Mg", 0.8375, 0.9324, 0.7277], ["O", 0.2731, 0.9823, 0.6406], ["O", 0.0892, 0.5134, 0.4551], ["Si", 0.9399, 0.958, 0.9524], ["O", 0.2671, 0.4893, 0.954], ["O", 0.4585, 0.4881, 0.4685], ["Mg", 0.6437, 0.8974, 0.501], ["O", 0.5143, 0.6253, 0.701], ["O", 0.9304, 0.0274, 0.6877], ["Mg", 0.3798, 0.392, 0.9186], ["Mg", 0.5857, 0.9688, 0.72], ["Mg", 0.8644, 0.2546, 0.5881], ["O", 0.5219, 0.2974, 0.8725], ["O", 0.9086, 0.3156, 0.7104], ["Mg", 0.8592, 0.534, 0.5731], ["Mg", 0.1416, 0.835, 0.5349], ["O", 0.3658, 0.997, 0.8639], ["Si", 0.6482, 0.3804, 0.8813], ["Si", 0.0511, 0.5182, 0.6299], ["O", 0.5227, 0.6919, 0.9512], ["Mg", 0.6141, 0.1576, 0.5034], ["Mg", 0.874, 0.3391, 0.5055], ["O", 0.9968, 0.627, 0.6016], ["Si", 0.9575, 0.0235, 0.855], ["O", 0.3778, 0.8729, 0.9774], ["Mg", 0.102, 0.8618, 0.7738], ["O", 0.164, 0.0122, 0.7535], ["Mg", 0.9103, 0.3922, 0.9283], ["O", 0.3323, 0.4601, 0.8054], ["O", 0.2208, 0.4964, 0.5267], ["O", 0.4664, 0.2556, 0.6297], ["Mg", 0.8882, 0.2617, 0.845], ["O", 0.4946, 0.2733, 0.5308], ["O", 0.7657, 0.3892, 0.5543], ["Mg", 0.2523, 0.537, 0.675], ["Mg", 0.1977, 0.3945, 0.8446], ["O", 0.7531, 0.6796, 0.5884], ["Si", 0.0161, 0.5443, 0.8658], ["O", 0.3842, 0.8845, 0.4331], ["Mg", 0.9978, 0.1962, 0.6769], ["O", 0.794, 0.9788, 0.96], ["Mg", 0.1478, 0.1404, 0.7932], ["Mg", 0.9287, 0.8069, 0.49], ["Mg", 0.9099, 0.785, 0.5903], ["O", 0.4744, 0.5511, 0.5579], ["O", 0.801, 0.615, 0.6835], ["Si", 0.0946, 0.551, 0.5042], ["O", 0.0175, 0.0528, 0.9819], ["O", 0.9777, 0.2102, 0.5338], ["O", 0.3125, 0.6968, 0.6607], ["O", 0.4496, 0.2908, 0.9606], ["O", 0.2636, 0.2825, 0.886], ["O", 0.4815, 0.7459, 0.8146], ["O", 0.6433, 0.3099, 0.6831], ["Mg", 0.2067, 0.8192, 0.6284], ["O", 0.2297, 0.7828, 0.8085], ["Mg", 0.7225, 0.7559, 0.6516], ["O", 0.0038, 0.4023, 0.8503], ["O", 0.7799, 0.3204, 0.8919], ["O", 0.8913, 0.3802, 0.4401], ["O", 0.4918, 0.0235, 0.7812], ["O", 0.1195, 0.1211, 0.4402], ["O", 0.9703, 0.8156, 0.9639], ["Mg", 0.1136, 0.3624, 0.5657], ["O", 0.2334, 0.9871, 0.5299], ["O", 0.5219, 0.7931, 0.5278], ["O", 0.8027, 0.9192, 0.6229], ["Mg", 0.7819, 0.4405, 0.6915], ["O", 0.4878, 0.0157, 0.5823], ["O", 0.5347, 0.2663, 0.77], ["O", 0.26, 0.2654, 0.4737], ["O", 0.6168, 0.4836, 0.9183], ["O", 0.9619, 0.8842, 0.5437], ["O", 0.7257, 0.0662, 0.7502], ["O", 0.9931, 0.5462, 0.9156], ["O", 0.9703, 0.1134, 0.6164], ["Si", 0.4329, 0.1546, 0.7666], ["O", 0.699, 0.8308, 0.7092], ["Mg", 0.3769, 0.897, 0.8129], ["O", 0.3422, 0.4132, 0.7056], ["O", 0.9405, 0.5086, 0.7595], ["Mg", 0.3299, 0.6334, 0.8313], ["Mg", 0.9027, 0.0433, 0.5231], ["Mg", 0.6727, 0.0234, 0.5913], ["Mg", 0.2404, 0.0398, 0.7], ["Mg", 0.4521, 0.9634, 0.6406], ["O", 0.6778, 0.4645, 0.7419], ["Si", 0.6246, 0.7411, 0.8277], ["Mg", 0.3823, 0.9, 0.5486], ["O", 0.0325, 0.8743, 0.631], ["Si", 0.5431, 0.6128, 0.9074], ["O", 0.1223, 0.6333, 0.9884], ["O", 0.7051, 0.8664, 0.8258], ["O", 0.1715, 0.1917, 0.6683], ["Mg", 0.3331, 0.2628, 0.6722], ["O", 0.9533, 0.9719, 0.4663], ["Mg", 0.3105, 0.9119, 0.9125], ["O", 0.1986, 0.7831, 0.9058], ["O", 0.9714, 0.3941, 0.6161], ["O", 0.8538, 0.3884, 0.985], ["Si", 0.9321, 0.982, 0.6397], ["Mg", 0.5223, 0.4424, 0.7131], ["O", 0.059, 0.1355, 0.8492], ["O", 0.712, 0.6634, 0.7942], ["O", 0.6566, 0.4469, 0.836], ["O", 0.7419, 0.2423, 0.4723], ["O", 0.8288, 0.087, 0.8428], ["Mg", 0.952, 0.6411, 0.7168], ["O", 0.6181, 0.1252, 0.9847], ["O", 0.4386, 0.8723, 0.6983], ["Mg", 0.1481, 0.1675, 0.9124], ["O", 0.378, 0.1509, 0.7197], ["Mg", 0.6864, 0.0307, 0.8078], ["O", 0.2893, 0.7107, 0.4748], ["Mg", 0.409, 0.1804, 0.5749], ["Mg", 0.5886, 0.4063, 0.5552], ["Mg", 0.2701, 0.3642, 0.7589], ["O", 0.4167, 0.5669, 0.8861], ["Mg", 0.7102, 0.2486, 0.7449], ["O", 0.2439, 0.0452, 0.9497], ["Mg", 0.172, 0.6194, 0.9247], ["O", 0.5544, 0.0248, 0.4666], ["O", 0.5825, 0.069, 0.6659], ["Mg", 0.1646, 0.1062, 0.6123], ["O", 0.7038, 0.197, 0.6114], ["O", 0.0578, 0.6932, 0.5067], ["Mg", 0.1701, 0.1449, 0.5145], ["O", 0.9469, 0.7949, 0.7508], ["O", 0.7232, 0.0337, 0.5327], ["O", 0.9738, 0.9854, 0.9043], ["O", 0.7624, 0.7889, 0.4696]]}, "definitions": "The barrier for holes is the channel's valence edge less the insulator's, and that for electrons is the insulator's conduction edge less the channel's. By our own rule, the glass's valence edge passes over one filled level for every 20 anions, which in oxides usually puts it 0.2 to 0.7 eV under the highest, and with nitrogen can put it further. Its conduction edge passes over up to as many empty levels that are spread over fewer than ten atoms.", "run_times": ["r²SCAN and HSE06 on the channel's crystal in our DFT code (8 atoms): 26 s on 16 vCPUs (Intel Xeon).", "melt, quench and vibrations of the glass with PET-MAD, 6 runs (132 atoms): 2,830 to 3,625 s each on 4 vCPUs (AMD EPYC).", "r²SCAN relaxation of the glass in our DFT code, 6 runs (132 atoms): 139 to 285 s each on 16 vCPUs (AMD EPYC, Intel Xeon).", "levels of the glass in our DFT code, once with HSE06 and twice with dielectric-dependent PBE0, 6 runs (132 atoms): 309 to 537 s each on 16 vCPUs (AMD EPYC, Intel Xeon).", "melt and quench of the insulator on the channel with PET-MAD, 9 runs (247 atoms): 826 to 21,298 s each on 16 vCPUs (AMD EPYC, Intel Xeon).", "r²SCAN relaxation of the stack in our DFT code, 9 runs (247 atoms): 110 to 315 s each on 16 vCPUs (AMD EPYC, Intel Xeon).", "melt and quench of the insulator on the channel with PET-MAD, with no result as it passed its time limit: 21,604 s on 16 vCPUs (AMD EPYC)."]}